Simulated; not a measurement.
{"formula": "TaAs", "space_group": "I4_1md", "property": "vacancy", "of": {"defect": "As vacancy", "charge": 0}, "method": {"name": "r²SCAN supercell, relaxed in a fixed cell", "program": "our DFT code", "known_error": "In 25 pure metals the vacancy's energy was 0.3 eV from the measured one on average and up to 1.1 eV off; no alloy or metallic compound was checked, and of magnetic compounds only two oxides, whose O vacancies were 0.3 and 0.9 eV too high."}, "notes": ["It is in a supercell of 48 atoms that repeats every 9.7 Å.", "In the compound the chemical potential of As is at most its element's, and wherever it is lower, the vacancy costs less by as much.", "The values leave out spin–orbit coupling."], "caution": "The crystal's structure or ground state is in some doubt; see the notes after the results.", "values": {"formation_energy_with_its_atom_put_in_its_element_eV": 4.46, "the_same_with_no_atom_moved_eV": 4.57, "element_as": "black As (space group Cmce, not its usual form)", "change_of_net_moment_muB": 0.0}, "structure": {"cell": {"a": 3.442, "c": 11.713}, "sites": [["Ta", "4a", 0, 0, 0], ["As", "4a", 0, 0, 0.4174]], "relaxed_in": "r²SCAN", "starting_structure": "a calculated one from the Materials Project"}, "ground_state": {"method": "r²SCAN", "program": "our DFT code", "energy_above_hull_meV_per_atom": 0, "magnetic_order": "none"}, "notes_on_the_results": {"notes": ["Relaxing moves the nearest atoms: 6 Ta by 0.02 Å inwards on average.", "A learned potential (PET-OMat) gave DFT its first guess, and found no other low minimum by pushing the atoms around this vacancy.", "The remaining notes are on the crystal's structure and ground state.", "Only estimates put some other structures of this formula higher, so one may still be lower. They rest partly on a stored DFT result in VASP's r²SCAN, shifted by a fit to the scale of our DFT code's r²SCAN, and partly on a structure that a learned potential relaxed, and DFT didn't.", "The ground state's bands, in r²SCAN, touch or overlap only slightly, and that functional can close a real gap."]}, "run_times": {"this_property": ["The learned potential PET-OMat, relaxations of a supercell with a vacancy (47 atoms, 1 defect position): 21 s on 16 vCPUs (Intel Xeon).", "Our DFT code, r²SCAN relaxation in a fixed cell, 2 runs (3×3×3 k-mesh): 4.2 min (47 atoms, 5 steps) and 4.6 min (48 atoms, 3 steps) on 16 vCPUs.", "Our DFT code, r²SCAN single point, 5 runs: from 15 s (4 atoms, 2,304 k-points) to 4.8 min (47 atoms, 3×3×3 k-mesh, spin-polarised) on 16 vCPUs (AMD EPYC), summing to 13 min.", "Our DFT code, r²SCAN single point (4 atoms, 324 k-points): 8 s on 4 vCPUs (Intel Xeon).", "Together these used 5.9 vCPU-hours.", "Its runs, timed or not, include those on the perfect crystal, but not any shared ones behind its element's energy."]}}